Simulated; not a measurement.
{"formula": "Cs2Au3H6", "space_group": "C2/m", "property": "orbital make-up of the electronic states", "method": {"name": "r²SCAN, with Löwdin's projections of the states", "program": "our DFT code", "known_error": "In our tests on 61 crystals, our DFT code and VASP agreed within 0.05 eV on a centre and 1 point on a share nine times in ten, but another choice of orbitals often changes a share by 10 to 60% of itself, and typically moves a centre by 0.1 eV, or by 0.3 for an early metal's d and 0.7 for a metal's p."}, "notes": ["Our DFT code projects the states on free atoms' orbitals, made orthogonal by Löwdin's method, and our own script averages over energy, so counts and shares are approximate.", "A shell's centre is the mean energy of the middle 80% of its filled states, over all its element's atoms, and its marks are the means around their 10% and 90% points. Its count includes its share of the bonds, so a formally empty shell has one too.", "Energies are from the Fermi level, and states are counted down to −12 eV, or −17 for Cs 5p. A shell may have gaps between its marks, so its centre is a mean and needn't be a level. Weight in a distant band can pull a mark far out, and the centre too.", "Densities of states are of both spins, and are converged to about 5%, except beside narrow peaks and in dips. Those at the Fermi level are averaged over about 0.1 eV, so beside a steep edge they take in its tail.", "The empty d shell of Cs isn't projected on, though those of Ca, Sr and Ba are. So the other atoms' figures take in part of that weight, and can read up to about a fifth higher than they would beside one of those three.", "These states are calculated without spin–orbit coupling, which would split Au 5d and Cs 5p."], "caution": "Some of these results are doubtful; see the notes after them.", "values": {"filled_shells": {"Cs 5p": {"electrons_per_atom": 6.0, "centre_eV": -9.16, "lower_mark_eV": -9.4, "upper_mark_eV": -8.6}, "Au 5d": {"electrons_per_atom": 9.7, "centre_eV": -3.88, "lower_mark_eV": -5.9, "upper_mark_eV": -2.5}, "H 1s": {"electrons_per_atom": 1.2, "centre_eV": -5.06, "lower_mark_eV": -8.0, "upper_mark_eV": -1.5}}, "states_at_the_fermi_level_per_eV_per_atom": 0.044, "mean_states_per_eV_per_atom_in_ranges_from_the_fermi_level": {"−1.5 to 0 eV": 0.14, "−0.3 to 0 eV": 0.047, "0 to 0.3 eV": 0.042, "0 to 1.5 eV": 0.041}, "shares_at_the_fermi_level_percent": {"H 1s": 23, "Au 5d": 18, "the rest": 59}, "states_at_the_fermi_level_per_eV_per_atom_of_its_element": {"Au 5d": 0.029, "H 1s": 0.018}}, "structure": {"cell": {"a": 12.226, "b": 4.929, "c": 7.97, "beta": 105.43}, "sites": [["Cs", "4i", 0.3166, 0, 0.2682], ["Au", "2a", 0, 0, 0], ["Au", "4i", 0.4222, 0, 0.8437], ["H", "4i", 0.0107, 0, 0.46], ["H", "4i", 0.1083, 0, 0.9153], ["H", "4i", 0.3278, 0, 0.6522]], "relaxed_in": "r²SCAN", "starting_structure": "a calculated one from the Alexandria database"}, "ground_state": {"method": "r²SCAN", "program": "our DFT code", "energy_above_hull_meV_per_atom": 48, "magnetic_order": "none"}, "notes_on_the_results": {"notes": ["Within 1.5 eV of the Fermi level the density of states, per eV and atom and averaged over about 0.1 eV, is highest (0.37) at the lower end of that range. Within 1.5 eV of the Fermi level it is lowest (0.039) at +0.75 eV.", "The rest of the states lies in shells that aren't named, such as most elements' outer s, or in no orbital, as between the atoms. At the Fermi level it is so large that the named shells are a poor description. Most metals' empty p shells aren't projected on, so their neighbours' counts and shares take in part of that weight.", "The remaining notes are on the crystal's structure and ground state.", "The crystal's relaxation began in space group C2/c with 22 atoms in the primitive cell, and ended within 0.03 Å of the higher symmetry of space group C2/m."]}, "run_times": {"this_property": ["Our DFT code, r²SCAN single point with density of states (11 atoms, 320 k-points, 2,025-point k-mesh for the density of states): 66 s on 16 vCPUs (Intel Xeon)."]}}